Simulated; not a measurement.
{"formula": "Zr6TaRh5", "space_group": "Immm", "property": "relaxed structure and formation energy", "method": {"name": "r²SCAN", "program": "dft", "known_error": "On alloys and other crystals with few anions or none in our tests, it missed measured formation enthalpies by 0.05 eV per atom and volumes by 1.5% on average. Its competing phases and elements may have used any of our builds. Put on one zero, their energies agreed within 0.13 meV per atom in nine of ten, but about one magnetic run in fifty ended in another state."}, "notes": ["A learned potential took the relaxation's first steps, and DFT finished it. No distortion of lower symmetry was looked for, except any that an order of spins or orbitals brings, so the crystal may be unstable against one.", "The values with spin–orbit coupling rest on a further run, with no atom moved. All the others leave it out.", "The hull is built from a list of measured and predicted phases of these elements, in the same method. Most of those were relaxed by a learned potential and then loosely by DFT, which in a few left the potential's cell as it was.", "In our tests the cohesive energies of 22 transition metals missed by 0.4 eV per atom on average, and a compound carries its elements' errors in proportion.", "The states at the Fermi level are averaged over about 0.1 eV.", "A label such as Zr1 counts that element's sites, in the structure's order.", "The formation energy is relative to ω-Zr (lower in r²SCAN than its usual form), bcc Ta and fcc Rh.", "Our list of phases has no other structure of this formula, so none was compared."], "structure": {"cell": {"a": 4.64, "b": 6.691, "c": 13.869}, "sites": [["Zr", "4g", 0, 0.2522, 0], ["Zr", "8l", 0, 0.2492, 0.3325], ["Ta", "2b", 0, 0.5, 0.5], ["Rh", "2c", 0.5, 0.5, 0], ["Rh", "4i", 0, 0, 0.1677], ["Rh", "4j", 0.5, 0, 0.3309]], "relaxed_in": "r²SCAN", "before_relaxation": {"source": "a guess, made by putting other elements into a known structure and scaling its cell", "space_group": "Immm", "cell": {"a": 4.659, "b": 6.784, "c": 13.945}, "sites": [["Zr", "4g", 0, 0.2499, 0], ["Zr", "8l", 0, 0.2505, 0.3332], ["Ta", "2b", 0, 0.5, 0.5], ["Rh", "2c", 0.5, 0.5, 0], ["Rh", "4i", 0, 0, 0.1702], ["Rh", "4j", 0.5, 0, 0.3334]]}}, "values": {"formation_energy_eV_per_atom": -0.654, "energy_above_hull_meV_per_atom": 75, "cohesive_energy_eV_per_atom": 6.43, "band_gap_eV": 0.0, "states_at_fermi_level_per_eV_per_atom": 0.76, "unenhanced_sommerfeld_coefficient_mJ_per_K2_per_mol_of_atoms": 1.8, "density_g_per_cm3": 9.58, "volume_Å3_per_atom": 17.94, "magnetic_order": "none", "formation_energy_with_spin_orbit_eV_per_atom": -0.652, "band_gap_with_spin_orbit_eV": 0.0, "states_at_fermi_level_with_spin_orbit_per_eV_per_atom": 0.76, "dimensions_of_bonding": 3, "is_polar": false, "nearest_neighbours_Å": {"Zr–Rh": 2.82, "Zr–Ta": 2.87}, "neighbours": {"Zr1": "6 Rh (2 at 2.85 and 4 at 2.87 Å), 2 Ta at 2.87 Å and 6 Zr (4 at 3.28, 1 at 3.32 and 1 at 3.38 Å)", "Zr2": "7 Rh (1 at 2.82, 1 at 2.83 and 5 at 2.86 Å), 1 Ta at 2.87 Å and 6 Zr at 3.26 to 3.36 Å", "Ta": "8 Zr at 2.87 Å and 6 Rh (4 at 3.29 and 2 at 3.35 Å)", "Rh1": "8 Zr (4 at 2.85 and 4 at 2.86 Å), 4 Rh at 3.30 Å and 2 Ta at 3.35 Å", "Rh2": "8 Zr (2 at 2.83, 4 at 2.86 and 2 at 2.87 Å), 4 Rh (2 at 3.24 and 2 at 3.35 Å) and 2 Ta at 3.29 Å", "Rh3": "8 Zr (2 at 2.82, 4 at 2.86 and 2 at 2.87 Å) and 6 Rh (2 at 3.24, 2 at 3.30 and 2 at 3.35 Å)"}, "lowest_mixture_of_other_formulas": [{"formula": "ZrRh", "space_group": "Pnma", "share_of_atoms": 0.694, "formation_energy_eV_per_atom": -0.871, "structure_is_from": "the Materials Project"}, {"formula": "Zr2Ta3Rh", "space_group": "P6_3/mmc", "share_of_atoms": 0.167, "formation_energy_eV_per_atom": -0.301, "structure_is_by_analogy": true}, {"formula": "Zr7Rh3", "space_group": "P6_3mc", "share_of_atoms": 0.139, "formation_energy_eV_per_atom": -0.532, "structure_is_from": "Alexandria"}], "energy_above_that_mixture_meV_per_atom": 75}, "notes_on_the_results": {"notes": ["No lower state came from starting with parallel or opposed spins."]}, "run_times": {"relaxation_and_ground_state": ["The learned potential PET-MAD, first guess at the structure, which DFT may not use (12 atoms): 17 s on 4 vCPUs (AMD EPYC).", "r²SCAN single point, 8 runs (12 atoms): from 10 s (144 k-points, light settings) to 21 s (48 k-points, spin-polarised) on 4 vCPUs (AMD EPYC), summing to 2.4 min.", "r²SCAN single point, 3 runs: from 11 s (12 atoms, 432 k-points) to 25 s (24 atoms, 72 k-points, spin-polarised, light settings) on 16 vCPUs (AMD EPYC), summing to 59 s.", "r²SCAN relaxation, 2 runs (12 atoms): 13 s (200 k-points, 6 steps) and 27 s (432 k-points, 5 steps) on 16 vCPUs.", "r²SCAN single point with band energies (12 atoms, 192 k-points, bands at 175 k-points): 14 s on 16 vCPUs (AMD EPYC).", "r²SCAN single point with density of states (12 atoms, 135 k-points, 1,080-point k-mesh for the density of states): 11 s on 16 vCPUs (AMD EPYC).", "r²SCAN+SOC single point with density of states (12 atoms, 135 k-points, 1,080-point k-mesh for the density of states): 54 s on 16 vCPUs (AMD EPYC).", "Together these used 58 vCPU-minutes."]}}